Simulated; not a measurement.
{"formula": "NbNi2Pt2", "space_group": "C2/c", "property": "relaxed structure and formation energy", "method": {"name": "r²SCAN", "program": "dft", "known_error": "On alloys and other crystals with few anions or none in our tests, it missed measured formation enthalpies by 0.05 eV per atom and volumes by 1.5% on average. Its competing phases and elements may have used any of our builds. Put on one zero, their energies agreed within 0.13 meV per atom in nine of ten, but about one magnetic run in fifty ended in another state."}, "notes": ["A learned potential took the relaxation's first steps, and DFT finished it. No distortion of lower symmetry was looked for, except any that an order of spins or orbitals brings, so the crystal may be unstable against one.", "The values with spin–orbit coupling rest on a further run, with no atom moved. All the others leave it out.", "The hull is built from a list of measured and predicted phases of these elements, in the same method. Most of those were relaxed by a learned potential and then loosely by DFT, which in a few left the potential's cell as it was.", "In our tests the cohesive energies of 22 transition metals missed by 0.4 eV per atom on average, and a compound carries its elements' errors in proportion.", "The states at the Fermi level are averaged over about 0.1 eV.", "The formation energy is relative to bcc Nb, ferromagnetic fcc Ni and fcc Pt.", "Our list of phases has no other structure of this formula, so none was compared."], "structure": {"cell": {"a": 9.246, "b": 4.58, "c": 6.93, "beta": 110.09}, "sites": [["Nb", "4e", 0, 0.1885, 0.25], ["Ni", "8f", 0.0999, 0.3358, 0.9479], ["Pt", "8f", 0.1889, 0.1771, 0.6485]], "relaxed_in": "r²SCAN", "before_relaxation": {"source": "a calculated one from the Alexandria database", "space_group": "C2/c", "cell": {"a": 9.326, "b": 4.623, "c": 7.017, "beta": 110.23}, "sites": [["Nb", "4e", 0, 0.1862, 0.25], ["Ni", "8f", 0.1009, 0.3338, 0.9492], ["Pt", "8f", 0.1891, 0.1785, 0.6484]]}}, "values": {"formation_energy_eV_per_atom": -0.413, "energy_above_hull_meV_per_atom": 108, "cohesive_energy_eV_per_atom": 5.83, "band_gap_eV": 0.0, "states_at_fermi_level_per_eV_per_atom": 0.83, "unenhanced_sommerfeld_coefficient_mJ_per_K2_per_mol_of_atoms": 1.96, "density_g_per_cm3": 14.47, "volume_Å3_per_atom": 13.78, "magnetic_order": "none", "formation_energy_with_spin_orbit_eV_per_atom": -0.407, "band_gap_with_spin_orbit_eV": 0.0, "states_at_fermi_level_with_spin_orbit_per_eV_per_atom": 0.83, "dimensions_of_bonding": 3, "is_polar": false, "nearest_neighbours_Å": {"Nb–Ni": 2.57, "Ni–Pt": 2.59}, "neighbours": {"Nb": "6 Ni (2 at 2.57, 2 at 2.65 and 2 at 2.76 Å) and 6 Pt (2 at 2.68, 2 at 2.71 and 2 at 2.79 Å) [anticuboctahedron]", "Ni": "3 Nb (1 at 2.57, 1 at 2.65 and 1 at 2.76 Å), 6 Pt at 2.59 to 2.81 Å and 3 Ni (1 at 2.67 and 2 at 2.73 Å) [anticuboctahedron]", "Pt": "6 Ni at 2.59 to 2.81 Å, 3 Nb (1 at 2.68, 1 at 2.71 and 1 at 2.79 Å) and 3 Pt (2 at 2.72 and 1 at 2.75 Å) [anticuboctahedron]"}, "shortest_distances_of_other_pairs_Å": {"Nb–Nb": 3.87}, "lowest_mixture_of_other_formulas": [{"formula": "NbNiPt2", "space_group": "Pmmn", "share_of_atoms": 0.8, "formation_energy_eV_per_atom": -0.651, "structure_is_by_analogy": true}, {"formula": "Ni", "share_of_atoms": 0.2}], "energy_above_that_mixture_meV_per_atom": 108}, "notes_on_the_results": {"notes": ["No lower state came from starting with parallel or opposed spins."]}, "run_times": {"relaxation_and_ground_state": ["The learned potential PET-OMat, first guess at the structure, which DFT may not use (10 atoms): 11 s on 4 vCPUs (AMD EPYC).", "r²SCAN single point, 2 runs (10 atoms): 12 s (240 k-points, light settings) and 19 s (72 k-points, spin-polarised) on 4 vCPUs (Intel Xeon).", "r²SCAN single point, 16 runs: from 6 s to 14 s (both of those: 10 atoms, 240 k-points, spin-polarised, light settings) on 16 vCPUs, summing to 2.8 min.", "r²SCAN relaxation (10 atoms, 288 k-points, 6 steps): 25 s on 16 vCPUs (Intel Xeon).", "r²SCAN single point with band energies (10 atoms, 405 k-points, bands at 444 k-points): 13 s on 16 vCPUs (AMD EPYC).", "r²SCAN single point with density of states (10 atoms, 192 k-points, 1,536-point k-mesh for the density of states): 10 s on 16 vCPUs (AMD EPYC).", "r²SCAN+SOC single point with density of states (10 atoms, 192 k-points, 1,536-point k-mesh for the density of states): 39 s on 16 vCPUs (AMD EPYC).", "Together these used 71 vCPU-minutes."]}}